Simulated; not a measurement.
{"series": "Core levels after adsorption of the radicals CH3, NH2, OH and F on Ru(0001), with a full layer of H in fcc hollows", "what_changes": "the element", "about": "These values are gathered from the members' own records, and the series may have further members that aren't given here. A pair of members is compared in the methods that have both. The methods disagree on it if two put it in opposite orders, each by more than any stated margin, and it's otherwise too close to tell if one is within that margin. Signs are counted likewise. A percentage is null where the mean size is within the margin. Agreement between methods doesn't show that they're right.", "quantities": [{"quantity": "shift from the substrate's own line, of a surface atom that the species has changed, in eV", "methods_and_checks": ["Plane-wave PAW DFT in VASP 6.6.1, as the difference of total energies with and without a core hole, corrected on a surface for the hole's periodic images. Each functional takes the same structure, which r²SCAN+rVV10 in our DFT code relaxed, mostly from a learned potential's proposal. Each element's binding energies are tied to one measured line, so the functionals' agreement on their size shows little, and it's their changes between members that test them. The runs have a frozen core, and on our test molecules r²SCAN's 2p shifts of Al, Si, P and S were on average 6 to 7% larger than all-electron PySCF's, by up to 0.6 eV, and some metals' were off by as large a share or more. A small shift whose initial- and final-state parts nearly cancel can be off by a larger one. A member with unlike atoms of an element gives the sort that its note names. Unless the quantity names an element, that atom can be of another element from one member to the next, as the one that binds comes first. Outside metals each face has its own zero, its vacuum level, so a change of binding energy between faces includes that of their potentials, and spectra wouldn't show it as it stands. Members can differ in their site and coverage, and their own records have the known errors."], "members": [{"member": "CH3", "note": "3d5/2 of surface Ru bonded to 3 H and 9 Ru, and to C of the species", "r²SCAN": -0.1, "RPBE": -0.09, "PBEsol": -0.12}, {"member": "NH2", "note": "3d5/2 of surface Ru bonded to 2 H and 9 Ru, and to N of the species", "r²SCAN": 0.0, "RPBE": 0.01, "PBEsol": -0.01}, {"member": "F", "note": "3d5/2 of surface Ru bonded to 9 Ru, and to F of the species; its sort is unchecked against measurements", "r²SCAN": 0.27, "RPBE": 0.27, "PBEsol": 0.27}], "agreement": {"margin": 0.1, "all methods": {"on_each_member's_sign": {"agree": 1, "disagree": 0, "too_close_to_tell": 2}, "on_each_pair's_order": {"agree": 2, "disagree": 0, "too_close_to_tell": 1}}, "RPBE against r²SCAN": {"on_each_member's_sign": {"agree": 1, "disagree": 0, "too_close_to_tell": 2}, "on_each_pair's_order": {"agree": 2, "disagree": 0, "too_close_to_tell": 1}, "mean_difference": 0.00667, "mean_absolute_difference_as_percent_of_the_mean_size": 5.4, "mean_absolute_difference_in_changes_between_members_as_percent_of_their_mean_size": 2.7}, "PBEsol against r²SCAN": {"on_each_member's_sign": {"agree": 1, "disagree": 0, "too_close_to_tell": 2}, "on_each_pair's_order": {"agree": 2, "disagree": 0, "too_close_to_tell": 1}, "mean_difference": -0.01, "mean_absolute_difference_as_percent_of_the_mean_size": 8.1, "mean_absolute_difference_in_changes_between_members_as_percent_of_their_mean_size": 5.4}}}]}